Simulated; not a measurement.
{"material": "R-3m Y₂C(0001) on P6/mmm LaZn₅(0001)", "family": "joints between two conductors", "design": {"substrate": "LaZn5", "film": "Y2C", "fit": 1}, "method": "One abrupt interface between two stoichiometric slabs in vacuum, at 0 K, with the film strained to the substrate. Indices are on the axes of each space group's standard setting. Each crystal was relaxed beforehand in r²SCAN+rVV10 in VASP. The learned potential PET-MAD ranked its faces and endings, and with D3 chose the arrangement, and but for magnetic metals and some other magnets set the film's thinning and inner displacements and each slab's far face, which DFT holds as they are. r²SCAN+rVV10 in our DFT code (PAW, 480 eV, dipole correction) relaxed up to 6 Å on each side of the interface, and the same atoms of each slab alone, for up to three pairs of endings. The values are those of the pair with the highest work of separation less the cost of its two cuts, which is the potential's less what the bare slabs gain in DFT.", "check_against_measurements": {"summary": "The works were compared with published values for 30 pairs. The 6 pairs of solid elements, whose values rest on estimated surface energies, were 0.27 J/m² off (root mean square), but the 24 of a metal on a carbide, nitride or boride, mostly measured as liquid drops and then raised by 28% (the median by which the solid metals' calculated surface energies exceed their liquids' measured surface tensions), were 1.3 J/m² too high on average, and their differences hardly beat predicting none (1.15 against 1.26 J/m²). The work functions of 41 faces, nearly all of elements, were 0.31 eV off, and 0.11 eV too low on average. Works between other compounds, and the distance, are unchecked. About a fifth of the library was added after this comparison: most of its magnets, ordered alloys and semimetals, every crystal of over 24 atoms, and those with Pr, Nd or a noble gas.", "properties": {"work of separation": {"bar": "missed, with an error in a change of 1.18 J/m², against a bar of 0.45 and 1.44 for predicting no change", "least_change_taken_as_resolved": "1.45 J/m²"}, "contact potential": {"bar": "missed, with an error in a change of 0.41 eV, against a bar of 0.30 and 0.82 for predicting no change", "least_change_taken_as_resolved": "0.45 eV"}}}, "warnings": ["Nothing tests how far the two crystals would react in time, or whether this interface could be grown. Other faces, endings or oxygen contents can give very different values."], "substrate": {"formula": "LaZn5", "space_group": "P6/mmm", "lattice_lengths_A": [5.41, 5.41, 4.183], "face": "(0001)", "cells_in_the_ending": 1, "outer_planes_before_relaxing": "Zn₃, LaZn₂ at 2.1 Å", "on_the_relaxed_bare_face": "each element's outermost atom lies at a depth of 0.0 Å for Zn and 2.1 Å for La", "bare_work_function_eV": 4.72}, "film": {"formula": "Y2C", "space_group": "R-3m", "lattice_lengths_A": [3.61, 3.61, 18.305], "face": "(0001)", "cells_in_the_ending": 1, "outer_planes_before_relaxing": "Y, C at 1.3 Å, Y at 2.7 Å", "on_the_relaxed_bare_face": "each element's outermost atom lies at a depth of 0.0 Å for Y and 1.2 Å for C", "note": "The lattice lengths are the unstrained crystal's, and the bare levels the strained film's.", "bare_work_function_eV": 4.01}, "fit": "9 cells of Y₂C(0001) on 4 of LaZn₅(0001), with [11-20] along [11-20], in 101.4 Å² and 126 atoms; the film is strained by −0.1% and −0.1% in the plane and +0.3% along its normal", "values": {"work_of_separation_J_per_m2": 2.65, "shortest_distance_across_A": 2.89, "contact_potential_eV": -0.71}, "standard_errors": {}, "definitions": {"work_of_separation_J_per_m2": "The energy to part the interface into two relaxed slabs, with the film still strained.", "shortest_distance_across_A": "The shortest distance between an atom of the substrate and one of the film.", "contact_potential_eV": "The film's work function less the substrate's, on the bare faces that join."}, "search": ["the learned potential PET-MAD, with D3's dispersion, relaxed 32 placings of 2 pairs of endings, and has a work of separation of 2.55 J/m² for this one", "LaZn₅ ends, before relaxing and in one cell of its face, in Zn₃, LaZn₂ at 2.1 Å", "Y₂C ends, before relaxing and in one cell of its face, in Y, C at 1.3 Å, Y at 2.7 Å"], "other_endings": ["in the same DFT with LaZn₅ ending in LaZn₂, Zn₃ at 2.1 Å, which ranks 0.79 J/m² behind: contact potential +0.22 eV and work of separation 1.88 J/m², with a bare work function of 3.79 eV for LaZn₅ and Y–Zn nearest across (its joined cell's furthest atom, of Zn, moved 0.31 Å)"], "bonding": "shortest distance across 2.89 Å (Y–Zn, the film's atom first); contacts within 1.17 times their covalent radii and 0.7 Å of both atoms' shortest: Y–Zn 24.7 per nm² at 2.89–3.55 Å", "structure": {"cell_A": [[10.82, 0.0, 0.0], [-5.41, 9.37, 0.0], [0.0, 0.0, 35.84]], "symbols": "La Zn Zn Zn Zn Zn La Zn Zn Zn Zn Zn La Zn Zn Zn Zn Zn La Zn Zn Zn Zn Zn La Zn Zn Zn Zn Zn La Zn Zn Zn Zn Zn La Zn Zn Zn Zn Zn La Zn Zn Zn Zn Zn La Zn Zn Zn Zn Zn La Zn Zn Zn Zn Zn La Zn Zn Zn Zn Zn La Zn Zn Zn Zn Zn Y C Y Y C Y Y C Y Y C Y Y C Y Y C Y Y C Y Y C Y Y C Y Y C Y Y C Y Y C Y Y C Y Y C Y Y C Y Y C Y Y C Y Y C Y", "substrate_atoms": 72, "positions_from_the_learned_potential_A": [[0.0, 0.0, 7.02], [0.0, 3.12, 7.01], [2.71, 1.57, 7.02], [-1.35, 2.34, 9.11], [-0.01, 4.68, 9.1], [1.35, 2.34, 9.1], [-0.0, 0.0, 11.21], [0.0, 3.12, 11.2], [2.7, 1.56, 11.2], [9.46, 2.32, 13.29], [-0.01, 4.64, 13.25], [1.36, 2.32, 13.29], [-5.4, 9.36, 15.53], [-0.0, 3.08, 15.34], [2.67, 1.54, 15.42], [-1.33, 2.48, 17.55], [0.0, 4.79, 17.28], [1.36, 2.55, 17.54], [-2.7, 4.69, 7.02], [-2.7, 7.81, 7.01], [0.0, 6.25, 7.02], [-4.06, 7.03, 9.11], [-2.71, 9.37, 9.1], [-1.36, 7.03, 9.1], [-2.71, 4.69, 11.21], [-2.7, 7.81, 11.2], [-0.0, 6.24, 11.2], [6.74, 7.03, 13.3], [2.68, 0.01, 13.29], [-1.4, 7.04, 13.24], [8.1, 4.67, 15.43], [-2.72, 7.81, 15.33], [-0.03, 6.25, 15.16], [-3.92, 6.97, 17.54], [-2.51, 9.27, 17.53], [-1.25, 6.98, 17.28], [5.41, 0.0, 7.02], [5.41, 3.12, 7.01], [8.12, 1.57, 7.02], [4.06, 2.34, 9.11], [5.4, 4.68, 9.1], [6.76, 2.34, 9.1], [5.41, 0.0, 11.21], [5.41, 3.12, 11.2], [8.11, 1.56, 11.2], [4.06, 2.34, 13.31], [5.42, 4.69, 13.3], [6.77, 2.35, 13.31], [5.41, 0.02, 15.36], [5.4, 3.14, 15.39], [8.16, 1.54, 15.42], [4.05, 2.33, 17.47], [5.36, 4.74, 17.5], [6.77, 2.28, 17.48], [2.71, 4.69, 7.02], [2.7, 7.81, 7.01], [5.41, 6.25, 7.02], [1.35, 7.03, 9.11], [2.7, 9.37, 9.1], [4.05, 7.03, 9.1], [2.7, 4.69, 11.21], [2.71, 7.81, 11.2], [5.41, 6.24, 11.2], [1.38, 7.03, 13.25], [8.13, 0.02, 13.28], [4.09, 7.03, 13.28], [2.71, 4.68, 15.36], [2.74, 7.83, 15.3], [5.41, 6.28, 15.42], [1.27, 6.98, 17.22], [2.54, 9.24, 17.51], [3.87, 6.96, 17.5], [8.92, 0.95, 28.83], [1.7, 9.28, 27.53], [7.12, 1.99, 26.15], [1.68, 9.31, 22.71], [7.11, 2.0, 21.34], [8.93, 0.96, 20.08], [1.7, 0.95, 28.83], [5.31, 9.28, 27.53], [-0.1, 1.99, 26.15], [5.31, 9.29, 22.78], [-0.11, 1.99, 21.47], [1.67, 0.95, 20.06], [5.31, 0.95, 28.83], [-1.91, 9.28, 27.53], [3.51, 1.99, 26.15], [-1.89, 9.32, 22.7], [3.5, 2.0, 21.32], [5.31, 0.91, 19.91], [5.31, 7.2, 28.83], [3.5, 6.16, 27.53], [3.51, 8.24, 26.15], [3.51, 6.14, 22.72], [3.51, 8.25, 21.46], [5.31, 7.23, 20.08], [-1.9, 7.2, 28.83], [7.11, 6.16, 27.53], [-3.7, 8.24, 26.15], [7.1, 6.14, 22.72], [-3.72, 8.26, 21.47], [-1.93, 7.22, 20.07], [1.7, 7.2, 28.83], [-0.1, 6.16, 27.53], [-0.1, 8.24, 26.15], [-0.1, 6.17, 22.72], [-0.1, 8.25, 21.36], [1.72, 7.22, 20.06], [7.11, 4.08, 28.83], [5.31, 3.04, 27.53], [5.31, 5.12, 26.15], [5.3, 3.04, 22.61], [5.3, 5.12, 21.34], [7.16, 4.11, 19.94], [-0.1, 4.08, 28.83], [8.91, 3.04, 27.53], [-1.9, 5.12, 26.15], [8.89, 3.05, 22.72], [-1.91, 5.13, 21.38], [-0.1, 4.06, 20.07], [3.51, 4.08, 28.83], [1.7, 3.04, 27.53], [1.71, 5.12, 26.15], [1.73, 3.05, 22.71], [1.7, 5.13, 21.37], [3.46, 4.12, 19.92]], "relaxed_positions_A": [[0.0, 0.0, 7.02], [0.0, 3.12, 7.01], [2.71, 1.57, 7.02], [-1.35, 2.34, 9.11], [-0.01, 4.68, 9.1], [1.35, 2.34, 9.1], [-0.0, 0.0, 11.21], [0.0, 3.12, 11.2], [2.7, 1.56, 11.2], [9.45, 2.33, 13.31], [0.0, 4.64, 13.25], [1.37, 2.32, 13.32], [-5.41, 9.36, 15.62], [-0.01, 3.07, 15.37], [2.68, 1.54, 15.48], [-1.34, 2.53, 17.58], [0.02, 4.8, 17.32], [1.36, 2.58, 17.58], [-2.7, 4.69, 7.02], [-2.7, 7.81, 7.01], [0.0, 6.25, 7.02], [-4.06, 7.03, 9.11], [-2.71, 9.37, 9.1], [-1.36, 7.03, 9.1], [-2.71, 4.69, 11.21], [-2.7, 7.81, 11.2], [-0.0, 6.24, 11.2], [6.74, 7.02, 13.32], [2.7, 0.02, 13.32], [-1.39, 7.04, 13.25], [8.11, 4.68, 15.43], [-2.74, 7.83, 15.37], [-0.02, 6.24, 15.16], [-3.89, 6.95, 17.59], [-2.5, 9.24, 17.59], [-1.23, 6.98, 17.31], [5.41, 0.0, 7.02], [5.41, 3.12, 7.01], [8.12, 1.57, 7.02], [4.06, 2.34, 9.11], [5.4, 4.68, 9.1], [6.76, 2.34, 9.1], [5.41, 0.0, 11.21], [5.41, 3.12, 11.2], [8.11, 1.56, 11.2], [4.06, 2.35, 13.34], [5.41, 4.67, 13.34], [6.75, 2.35, 13.34], [5.41, -0.0, 15.36], [5.41, 3.13, 15.49], [8.14, 1.55, 15.47], [4.03, 2.32, 17.54], [5.36, 4.76, 17.57], [6.79, 2.26, 17.56], [2.71, 4.69, 7.02], [2.7, 7.81, 7.01], [5.41, 6.25, 7.02], [1.35, 7.03, 9.11], [2.7, 9.37, 9.1], [4.05, 7.03, 9.1], [2.7, 4.69, 11.21], [2.71, 7.81, 11.2], [5.41, 6.24, 11.2], [1.38, 7.04, 13.25], [8.12, 0.02, 13.3], [4.09, 7.02, 13.31], [2.7, 4.69, 15.37], [2.75, 7.85, 15.32], [5.42, 6.27, 15.47], [1.27, 6.97, 17.25], [2.5, 9.22, 17.54], [3.84, 6.93, 17.54], [8.85, 1.0, 28.81], [1.63, 9.33, 27.51], [7.04, 2.04, 26.12], [1.68, 9.31, 22.75], [7.11, 2.01, 21.39], [8.91, 0.98, 20.1], [1.63, 1.0, 28.81], [5.24, 9.33, 27.51], [-0.17, 2.04, 26.12], [5.3, 9.29, 22.79], [-0.1, 2.0, 21.48], [1.7, 0.96, 20.08], [5.24, 1.0, 28.81], [-1.98, 9.33, 27.51], [3.44, 2.04, 26.12], [-1.9, 9.31, 22.74], [3.5, 2.0, 21.38], [5.31, 0.92, 19.96], [5.24, 7.25, 28.81], [3.43, 6.21, 27.51], [3.44, 8.29, 26.12], [3.51, 6.15, 22.75], [3.5, 8.25, 21.47], [5.31, 7.2, 20.1], [-1.97, 7.25, 28.81], [7.04, 6.21, 27.51], [-3.77, 8.29, 26.12], [7.1, 6.16, 22.76], [-3.72, 8.26, 21.48], [-1.94, 7.23, 20.1], [1.63, 7.25, 28.81], [-0.17, 6.21, 27.51], [-0.17, 8.29, 26.12], [-0.1, 6.17, 22.74], [-0.1, 8.25, 21.39], [1.73, 7.23, 20.09], [7.04, 4.12, 28.81], [5.24, 3.08, 27.51], [5.24, 5.17, 26.12], [5.3, 3.04, 22.67], [5.31, 5.12, 21.4], [7.14, 4.11, 19.99], [-0.17, 4.12, 28.81], [8.84, 3.08, 27.51], [-1.97, 5.17, 26.12], [8.89, 3.05, 22.76], [-1.91, 5.13, 21.4], [-0.11, 4.05, 20.11], [3.44, 4.12, 28.81], [1.63, 3.08, 27.51], [1.63, 5.17, 26.12], [1.72, 3.05, 22.74], [1.7, 5.13, 21.4], [3.47, 4.11, 19.97]], "largest_force_eV_per_A": 0.02}, "run_times": ["structure search with the learned potential PET-MAD and D3 (126 atoms): 118 s on 16 vCPUs (AMD EPYC).", "r²SCAN+rVV10 relaxation of a slab in our DFT code, 4 runs (72 to 126 atoms): 138 to 434 s each on 16 vCPUs (Intel Xeon).", "r²SCAN+rVV10 single point of a slab in our DFT code, 4 runs (72 to 126 atoms): 33 to 298 s each on 16 vCPUs (AMD EPYC).", "r²SCAN+rVV10 relaxation of a slab in our DFT code (54 atoms): 193 s on 16 vCPUs (Intel Xeon).", "r²SCAN+rVV10 single point of a slab in our DFT code (54 atoms): 119 s on 16 vCPUs (Intel Xeon)."]}